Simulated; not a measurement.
{"formula": "Cd4OS3", "space_group": "Pmn2_1", "property": "surface energy and band edges", "of": {"face": "(1 1 0)", "termination": "CdO, with Cd at 0.44 Å beneath it as cut"}, "method": {"name": "r²SCAN on a slab, with HSE06 for the band edges that are marked so", "program": "dft", "known_error": "In our tests on ten faces, ionisation energies were on average 0.4 eV off in HSE06 and 0.8 in r²SCAN, and up to 1.1 and 1.7 too low (MgO), and seven faces' affinities 0.3 and 0.4 eV off on average, and up to 0.9 and 1.2; the surface energy is untested."}, "notes": ["The cut breaks 5.8 Cd–S (2.52 to 2.54 Å) and 2.9 Cd–O (2.21 Å) bonds per nm², for the two new faces together.", "The slab is bare and stoichiometric. A learned potential (PET-OMat) chose its cut and starting positions, from which r²SCAN relaxed it, with its middle held. A reconstruction may have been missed.", "The remaining notes are on the crystal's structure and ground state.", "The gap of an oxide of Zn, Cd, In or tetravalent Sn in r²SCAN is often half the real one."], "values": {"surface_energy_J_per_m2": 0.52, "ionisation_energy_eV": 5.93, "electron_affinity_eV": 4.79, "ionisation_energy_hse06_eV": 6.33, "electron_affinity_hse06_eV": 4.56, "gap_at_face_eV": 1.14, "tensile_surface_stress_averaged_over_directions_N_per_m": -0.3, "outer_atoms_move_out_from_slab_middle_A": {"O": -0.31, "Cd": -0.46}}, "structure": {"cell": {"a": 8.03, "b": 6.96, "c": 6.507}, "sites": [["Cd", "2a", 0, 0.1262, 0], ["Cd", "2a", 0, 0.8214, 0.4485], ["Cd", "4b", 0.2285, 0.6793, 0.0023], ["O", "2a", 0, 0.8263, 0.1096], ["S", "2a", 0, 0.1543, 0.6091], ["S", "4b", 0.2465, 0.3294, 0.1117]], "relaxed_in": "r²SCAN", "starting_structure": "a calculated one from the Alexandria database", "slab": {"atoms": 48, "thickness_A": 15.8, "surface_cell": {"a": 6.51, "b": 10.63, "gamma": 90.0}}}, "ground_state": {"method": "r²SCAN", "program": "dft", "energy_above_hull_meV_per_atom": 37, "magnetic_order": "none"}, "notes_on_the_results": {"notes": ["Another cut of this face gives 0.48 J/m²."]}, "run_times": {"this_property": ["The learned potential PET-OMat, first guess at the structure, which DFT may not use (16 atoms): 8 s on 4 vCPUs (Intel Xeon).", "The learned potential PET-OMat, screening and relaxations of candidate slabs, 3 runs (at most 128 atoms): from 35 s (1 face) to 8.2 min (13 faces) on 16 vCPUs, summing to 9.7 min.", "r²SCAN relaxation in a fixed cell, 2 runs (32 atoms, 6 k-points, cell with vacuum, 4 steps): 58 to 84 s each on 4 vCPUs (Intel Xeon 6975P-C).", "r²SCAN single point, 5 runs: from 11 s (16 atoms, 48 k-points) to 73 s (32 atoms, 8 k-points, cell with vacuum) on 4 vCPUs, summing to 3.0 min.", "r²SCAN relaxation in a fixed cell, 8 runs (cell with vacuum): from 15 s (32 atoms, 9 k-points, 4 steps) to 44 s (48 atoms, 9 k-points, 5 steps) on 16 vCPUs (AMD EPYC), summing to 3.4 min.", "r²SCAN single point, 7 runs (cell with vacuum): from 20 s (32 atoms, 12 k-points) to 32 s (48 atoms, 12 k-points) on 16 vCPUs (AMD EPYC), summing to 3.1 min.", "r²SCAN single point, 7 runs (32 atoms, cell with vacuum): from 14 s (4 k-points) to 33 s (12 k-points) on 4 vCPUs (AMD EPYC), summing to 2.5 min.", "r²SCAN single point with band energies, 5 runs (48 atoms, cell with vacuum): from 51 s (8 k-points, bands at 14 k-points) to 63 s (12 k-points, bands at 20 k-points) on 16 vCPUs (AMD EPYC), summing to 4.6 min.", "r²SCAN single point with band energies, 2 runs (16 atoms, bands at 1 k-point): 9 s (24 k-points) and 26 s (54 k-points) on 4 vCPUs (AMD EPYC).", "HSE06 single point, 6 runs: from 33 s (16 atoms, 54 k-points) to 62 s (32 atoms, 4 k-points, cell with vacuum) on 16 vCPUs (AMD EPYC), summing to 4.7 min.", "Together these used 7.4 vCPU-hours.", "These runs were for 5 cuts of its faces together."]}}